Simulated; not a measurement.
{"formula": "ZnCo2O4", "space_group": "Fd-3m", "property": "relaxed structure and ground state", "method": {"name": "LDA", "program": "dft", "in_general": "The crystal is relaxed with density functional theory in a plane-wave PAW code, using LDA, the local density approximation, with spin. DFT starts from a learned potential's guess (PET-MAD or PET-OMat) where that lies near the starting structure, and from the starting structure too where the guess goes far. A few collinear magnetic orders are tried wherever a moment survives, and the relaxation keeps the starting symmetry unless such an order lowers it. All this is at 0 K, for perfectly ordered crystals, without zero-point energy, spin–orbit coupling, a Hubbard U or long-range dispersion forces.", "caveats": ["Its PAW files were made for PBE, and in tests two programs' LDA formation energies typically differed by 0.01 eV per atom, and by 0.02 in oxides."]}, "structure": {"origin_choice": 2, "cell": {"a": 7.95}, "sites": [["Zn", "8a", 0.125, 0.125, 0.125], ["Co", "16d", 0.5, 0.5, 0.5], ["O", "32e", 0.2646, 0.2646, 0.2646]], "relaxed_in": "LDA", "starting_structure": "a calculated one from the Materials Project", "before_relaxation": {"space_group": "Fd-3m", "origin_choice": 2, "cell": {"a": 8.067}, "sites": [["Zn", "8a", 0.125, 0.125, 0.125], ["Co", "16d", 0.5, 0.5, 0.5], ["O", "32e", 0.2641, 0.2641, 0.2641]]}}, "values": {"volume_Å3_per_atom": 8.97, "density_g_per_cm3": 6.54, "formation_energy_eV_per_atom": -1.521, "band_gap_eV": 0.67, "least_direct_gap_eV": 0.67, "magnetic_order": "none"}, "notes_on_the_results": {"notes": ["Relaxed ZnCo₂O₄: space group Fd-3m, 14 atoms in the primitive cell, 8.97 Å³ per atom, 6.54 g/cm³", "Neighbours: Zn has 4 O at 1.92 Å [ZnO₄ tetrahedron]. Co has 6 O at 1.88 Å [CoO₆ octahedron, angles 83 to 97°]. O has 3 Co at 1.88 Å and 1 Zn at 1.92 Å. The shortest Co–Co distance is 2.81 Å, Zn–Co 3.30 Å and Zn–Zn 3.44 Å.", "Formation energy: −1.521 eV per atom, from hcp Zn (space group P6_3/mmc), ferromagnetic hcp Co (space group P6_3/mmc) and O₂ molecules.", "Magnetism: no moments. No lower state came from starting with parallel or opposed spins.", "Band gap (LDA): 0.67 eV, direct, at a point near k = (0.92, 0, 0). Here k is in the reciprocal axes of the conventional cell."]}, "run_times": {"this_calculation": ["LDA single point, 10 runs: from 3 s (14 atoms, 5×5×5 k-mesh, light settings) to 25 s (28 atoms, 64 k-points, spin-polarised, light settings) on 4 vCPUs, summing to 86 s.", "LDA relaxation (14 atoms, 5×5×5 k-mesh, 5 steps): 6 s on 4 vCPUs (Intel Xeon).", "LDA single point with band energies, 3 runs (14 atoms, 6×6×6 k-mesh): from 3 s (bands at 10 k-points) to 5 s (bands at 47 k-points) on 4 vCPUs (AMD EPYC), summing to 11 s.", "Together these used 6.9 vCPU-minutes."]}}